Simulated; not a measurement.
{"formula": "MgTiRuIr", "space_group": "F-43m", "property": "optical response and colour of a metal", "method": {"name": "r²SCAN", "program": "dft", "known_error": "In our tests on 21 metals, its reflectance near 633 nm missed the measured one by 4 percentage points in the median, but by 19 to 28 in copper, TiN and AuAl₂, and in an earlier test by 38 in VN."}, "notes": ["The spectrum is that of independent particles, without local fields or spin–orbit coupling. The free electrons' damping isn't calculated, but taken as 0.1 eV. The transitions between bands are smeared by 0.1 eV, and their lifetimes, which would smooth peaks and dips, are left out.", "A reflectance is a flat surface's at normal incidence, and the colour is that of its mirror reflection in daylight. They and ε are means over polarisations. The film is free-standing and has that mean ε, and the sunlight is AM1.5G. The sphere is far smaller than the wavelength, and a value for a range is a mean over photon energy. The dip is the lowest clear local minimum from 390 to 750 nm, and its place is only rough.", "The lowest plasmon is taken as the first energy at which ε₁ rises through zero with an ε₂ under 2, or under 5 if that zero is sharp. The strongest peak of energy loss can lie far higher. Over 8 eV ε₁ often grazes zero, so the plasmon can be many eV wide, and another zero could have counted. Its energy hasn't been tested against measurement."], "structure": {"cell": {"a": 6.148}, "sites": [["Mg", "4a", 0, 0, 0], ["Ti", "4b", 0.5, 0.5, 0.5], ["Ru", "4c", 0.25, 0.25, 0.25], ["Ir", "4d", 0.75, 0.75, 0.75]], "relaxed_in": "r²SCAN", "starting_structure": "a calculated one from the Alexandria database"}, "values": {"unscreened_plasma_energy_of_free_electrons_eV": 5.4, "lowest_plasmon_eV": 9.99, "interband_onset_eV": null, "reflectance_percent": {"450 nm": 56, "550 nm": 46, "633 nm": 50, "650 nm": 51}, "permittivity_at_633_nm": {"ε1": 7.0, "ε2": 21}, "dip_in_reflectance": {"wavelength_nm": 530, "reflectance_percent": 46}, "interband_ε2": {"0.5 eV": 84, "0.75 eV": 30, "1 eV": 6.0, "1.25 eV": 14, "1.5 eV": 13, "2 eV": 20, "3 eV": 28, "5 eV": 9.2}, "colour_CIELAB": {"L*": 75, "a*": 5, "b*": -7, "C*": 9}, "sunlight_absorbed_by_an_opaque_piece_percent": 44, "daylight_through_a_10_nm_film_percent": 23, "absorption_of_a_small_sphere_in_water_um2_per_um3": {"400 to 700 nm": 8.7, "700 to 1350 nm": 7.0}, "mean_interband_ε2_from_800_to_2500_nm": 23}, "ground_state": {"method": "r²SCAN", "program": "dft", "energy_above_hull_meV_per_atom": 45, "magnetic_order": "none"}, "notes_on_the_results": {"notes": ["The mean ε₁ first rises through zero at 1.21 eV, but with an ε₂ of 14 that is too damped to count as a plasmon. The lowest zero that is sharp, or has little loss, is the plasmon at 9.99 eV.", "Up to 8 eV, the mean ε₂ of the transitions between bands has local peaks of 96 at 0.4 eV and 29 at 2.8 eV. It is already over 1 at 0.3 eV, the lowest energy that is looked at, so no onset is given. A clear window, in which it stays under 1 just above the plasmon, is looked for only where the plasmon lies under 5 eV.", "Between 0.5 and 5 eV, a small sphere of it in water absorbs with its most prominent peak at 1.12 eV, where its cross-section for each volume is 10 μm² per μm³ and ε is −5.0 + 12i. By 5 eV that cross-section has risen further, to 57. The sphere's plasmon needs ε₁ near −3.5 and a small ε₂."]}, "run_times": {"this_property": ["r²SCAN single point with independent-particle optics (4 atoms, 1,024 k-points, 62 bands, k·p interpolation between the k-points): 20 s on 4 vCPUs (AMD EPYC)."]}}